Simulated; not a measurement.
{"formula": "Cs2NaC6N9", "space_group": "P6_3/m", "property": "large polarons", "method": {"name": "r²SCAN, by Fröhlich's model and Feynman's solution of it, from the band masses, the Born charges and the vibrations at Γ", "program": "dft", "known_error": "In our tests on six simple semiconductors and halides, the electrons' coupling lay within 20% of the value that follows from measurements in five (listed by Devreese, arXiv:cond-mat/0004497) and was half of it in CuCl (whose measured phonon we took from memory), and holes, edges of d or f bands and compounds of Pb, Bi or Po weren't tested."}, "notes": ["Masses are in electron masses, at the polar phonons' energy from each band edge, and α is the Fröhlich coupling. The model leaves out short-range forces, which can trap a carrier whatever its α.", "The remaining notes are on the crystal's structure and ground state.", "The gap in r²SCAN is typically 20 to 30% too narrow, by our tests."], "caution": "Some of these results are doubtful; see the notes after them.", "structure": {"cell": {"a": 7.01, "c": 14.721}, "sites": [["Cs", "4f", "1/3", "2/3", 0.0716], ["Na", "2b", 0, 0, 0], ["C", "12i", 0.1442, 0.3403, 0.6726], ["N", "6h", 0.357, 0.2907, 0.25], ["N", "12i", 0.13, 0.8025, 0.5984]], "relaxed_in": "r²SCAN", "starting_structure": "a calculated one from the Materials Project"}, "values": {"electron_frohlich_coupling": 4.88, "electron_polaron_binding_meV": 116, "electron_polaron_mass_m_e": 3.0, "hole_frohlich_coupling": null, "hole_polaron_binding_meV": null, "hole_polaron_mass_m_e": null, "mean_longitudinal_polar_phonon_meV": 22}, "ground_state": {"method": "r²SCAN", "program": "dft", "energy_above_hull_meV_per_atom": 118, "magnetic_order": "none"}, "notes_on_the_results": {"notes": ["ε∞ is 2.52 and ε₀ is 5.08, and 1/ε∞ − 1/ε₀, as a mean over directions, is 0.203. The longitudinal polar modes that screen most lie between 10 and 66 meV. One mean stands for them only roughly.", "Electrons, at Γ: the conductivity mass is 0.80, and α uses ⟨√m⟩² = 0.80. Summed over the polar modes, α is 4.88, and with a mean phonon of 22 meV the length √(ħ/2mω) is 14.7 Å. The polaron is bound by 116 meV, and its mass is 3.0.", "Holes, at K: their bands are flat in some direction, so they have no mass, and the model doesn't apply.", "The lowest vibration at Γ, at 19 cm⁻¹, is too near zero to tell whether the crystal would distort."]}, "run_times": {"this_property": ["r²SCAN DFPT Γ-point phonons, permittivity and Born charges with their ground state (36 atoms, 32 k-points, further k-points of its own for the field's response): 2.6 min on 16 vCPUs (Intel Xeon).", "r²SCAN single point with band energies, 2 runs (36 atoms, 32 k-points): 10 s (bands at 49 k-points) and 16 s (bands at 70 k-points) on 16 vCPUs (AMD EPYC).", "Together these used 49 vCPU-minutes."]}}